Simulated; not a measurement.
{"formula": "CsRb2Cu2Cl6", "space_group": "C2/m", "property": "band gap", "method": {"name": "HSE06, without phonons or spin–orbit coupling", "program": "dft", "known_error": "In our tests on 44 magnetic insulators of 3d metals, HSE06 missed the measured gap, mostly an edge of absorption, by 0.7 eV on average, and was usually too wide."}, "notes": ["The least direct gap is taken within one spin.", "HSE06's band edges were sought on its k-mesh, at points where the ground state's bands lie at or near their edges, and where its own levels pointed to a narrower gap. So a place that symmetry doesn't fix is usually taken from those bands, and is only rough.", "Coordinates of k are in the reciprocal axes of the conventional cell.", "The remaining notes are on the crystal's structure and ground state.", "r²SCAN binds monovalent Cu in halides too weakly against divalent Cu and the metal, by 0.3 to 0.5 eV for each Cu atom in our tests against measurement. So it makes the real CuCl, CuBr and CuI unstable, and halides with less Cu too stable.", "Without a U, r²SCAN+rVV10 can turn an insulating oxide or halide with moments into a metal.", "r²SCAN+rVV10 can give a metal moments that are too large, or that the real one lacks, and can choose the wrong order."], "caution": "The crystal's structure or ground state is in some doubt; see the notes after the results.", "structure": {"cell": {"a": 10.59, "b": 7.15, "c": 9.69, "beta": 107.35}, "sites": [["Cs", "2a", 0, 0, 0], ["Rb", "4i", 0.1857, 0, 0.6115], ["Cu", "4i", 0.4772, 0, 0.1757], ["Cl", "4i", 0.3259, 0, 0.963], ["Cl", "8j", 0.0454, 0.2517, 0.3161]], "relaxed_in": "r²SCAN+rVV10", "starting_structure": "a calculated one from the Alexandria database"}, "values": {"band_gap_eV": 0.08, "gap_type": "indirect", "valence_top_at": "zone-boundary point k = (1, 0, 0)", "conduction_bottom_at": "near k = (0, 0.5, 0)", "least_direct_gap_eV": 0.32, "least_direct_gap_at": "zone-boundary point k = (1, 0, 0)", "sizes_of_the_largest_moments_within_atomic_spheres_μB": {"Cu": 0.36}}, "ground_state": {"method": "r²SCAN+rVV10", "program": "dft", "energy_above_hull_meV_per_atom": 59, "band_gap_eV": 0.0, "magnetic_order": "ferromagnetic", "kind_of_order_is_decided_in_this_method": false}, "notes_on_the_results": {"notes": ["Both edges belong to the minority spin.", "The remaining notes are on the crystal's structure and ground state.", "The magnetic order is undecided, since the lowest states are too close to rank with confidence.", "The ground state's Fermi level lies about 0.2 eV above a gap of about 0.4 eV, with 1 electron between them for every 11 atoms, and about 0.2 eV below a gap of about 3.2 eV, with 1 hole between them for every 11 atoms."]}, "run_times": {"this_property": ["HSE06 single point with band energies, 2 runs (11 atoms, 48 k-points, spin-polarised): 49 s (bands at 6 k-points) and 1.8 min (bands at 5 k-points) on 16 vCPUs (Intel Xeon).", "HSE06 single point with band energies (11 atoms, 48 k-points, bands at 6 k-points, spin-polarised): 70 s on 32 vCPUs (Intel Xeon).", "PBEsol+U single point, 2 runs (11 atoms, 9 k-points, spin-polarised): 7 to 8 s each on 4 vCPUs (Intel Xeon).", "PBEsol+U search for the lowest filling of the orbitals (11 atoms, 9 k-points, spin-polarised, light settings): 8 s on 4 vCPUs (Intel Xeon).", "Together these used 80 vCPU-minutes."]}}